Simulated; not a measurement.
{"subject": "Diffusion of one Ru adatom on Co(0001) under 3% of biaxial tension", "series": ["Adatoms on Co(0001) under 3% of biaxial tension, in which the adatom changes", "Ru adatoms on Co(0001), under strain, in which the biaxial strain changes"], "substrate": "The cell has Co₆₄ and one adatom, in 10.36 × 10.36 Å at 60°, and is 22.0 Å high. It was cut from the hcp crystal (a = 2.516 Å in RPBE, and r²SCAN+rVV10's c/a of 1.626), with close-packed rows along x, and its lowest 32 atoms are held. In RPBE the slab's moments of over 0.3 μB are all parallel. The clean slab was relaxed in each semilocal method, also from one random shake, which found nothing lower by over 0.02 eV. No other reconstruction was tried, whatever the real face does.", "method": {"RPBE": "Plane-wave PAW in the DFT code, with a cutoff of 420 eV (the middle of a smooth one), 3 × 3 k-points centred on Γ, Gaussian smearing of 0.15 eV extrapolated to zero, and a dipole correction. Spin is collinear, with a free moment. Each site and saddle is converged to 0.03 eV/Å on DFT's own forces, and each saddle's DFT curvature along its path is negative or nearly zero, unless a doubt says otherwise. Forces had an SCF tolerance of 1e-6 eV an atom, which is looser than the default. Each energy had the default, and the program's search for lower electronic states. In a magnetic slab that search keeps the order of the slab's moments.", "r²SCAN+rVV10": "Converged in the same way at its own lattice constant (-2.1%), with a cutoff of 510 eV. Its points began at RPBE's, and it had no search of its own for other sites or paths.", "search": "The learned potential PET-OMat-S v1.0.0, corrected to this case's 11 RPBE points, proposed the structures. From 6 unlike places it found 2 sites and traced 2 paths between sites, and 4 exchanges with one surface atom, of which DFT followed the lowest if it came within about 0.6 eV of the hops. Every energy here is DFT's, but which sites a saddle joins, and the stability of each point in other directions, rest on that corrected potential. An exchange that DFT didn't follow can still end far below the adatom's lowest site.", "left_out": "The energies have no zero-point or thermal part, and no spin–orbit coupling. The cell is neutral, and the surface has no defects but those named."}, "known_errors": ["No measurement on a strained, capped, alloyed or partly covered metal was compared. Against 87 measured barriers on flat faces, mostly of metals, r²SCAN+rVV10's median error is 26% (0.08 eV), more often too high than too low, which misses our mark of 20%. Between cases that share an adatom or a substrate and differ by over 0.1 eV, it has the right order in 169 of 186 pairs, with a mean error of 47% of the mean difference. The measurements have errors too, and those of different laboratories sometimes differ severalfold. On the 67 that all three have, the median errors are 25% in r²SCAN+rVV10, 26% in PBEsol and 19% in RPBE.", "Against 26 measured adsorption energies of metal atoms, nearly all on metals, r²SCAN+rVV10's median error is 26% (0.53 eV; always guessing the measured median gives 15%), and it binds too strongly in 21. That misses our mark of 10%.", "A harder search from other starts, begun on another potential, was made for 24 random cases of this sort. It changed none of 31 barriers by over 0.03 eV, and 2 more had a value in only one of the searches. Rearranged structures are only met by chance, and it met one over 0.1 eV below the usual search's lowest in 1 of those cases. In one its lowest site was 1.6 eV (20%) higher.", "In 15 random cases on flat metals, two more layers with a finer k-mesh and more vacuum changed barriers by a mean of 0.01 eV (2% of their mean size) and at most 0.03 eV, and adsorption energies by a mean of 0.04 eV (1% or less of their mean size) and at most 0.14 eV. In 1 case the larger cell gave no barrier. In one more the two cells' lowest sites were unlike structures, 2.8 eV apart.", "In 11 random cases on flat metals, a wider cell changed barriers by a mean of 0.01 eV (3% of their mean size) and at most 0.07 eV, and adsorption energies by a mean of 0.04 eV (1% of their mean size) and at most 0.11 eV. In one more the two cells' lowest sites were unlike structures, 1.1 eV apart."], "meanings": "An adsorption energy is from the clean slab and the free atom, and is negative where the atom binds. A barrier for hopping is the highest saddle on the lowest route that was found from the adatom's lowest site to a copy of it, less that site's energy. A structure counts as rearranged, and not as a site, if an atom of the slab has left its place, or if the adatom lies over 2 Å below where it would touch the slab from above (by covalent radii).", "energies_eV": {"barrier for hopping, in the easiest direction": {"RPBE": 0.12, "r²SCAN+rVV10": 0.075}, "adsorption energy": {"RPBE": -4.238, "r²SCAN+rVV10": -4.963}}, "rates_per_second": {"about": "At 25, 100, 250 and 400 °C, for crossing one copy of that saddle from the site that its barrier counts from, by transition-state theory with no tunnelling or recrossing. Every method takes RPBE's prefactors, which treat the adatom alone, on a held slab, as a quantum harmonic oscillator. The prefactors haven't been checked against measurements, and an error of 0.1 eV in a barrier changes a rate 49-fold at 25 °C and 5.6-fold at 400 °C.", "hopping, in the easiest direction": {"prefactor": "2.1e12, 2.1e12, 2.1e12, 2.1e12 (from vibrations of 2.7, 2.7 and 5.5 THz at the site, and 3.5 and 5.5 THz across the saddle)", "RPBE": "2.0e10, 5.0e10, 1.5e11, 2.6e11", "r²SCAN+rVV10": "1.1e11, 2.0e11, 3.9e11, 5.7e11"}}, "routes_in_RPBE": {"barrier for hopping, in the easiest direction": "Routes of this height span the whole plane. On the corrected potential one of them has 2 moves, of 1.5 and 1.5 Å, and advances by (-1.3, 2.2) Å."}, "sites_and_saddles_in_RPBE": {"lowest site": {"place": "an hcp hollow (above an atom of the second layer)", "nearest_neighbours_A": "3 Co at 2.37", "height_over_the_clean_slab's_outermost_atom_A": 1.79, "most_displaced_atom_of_the_slab": "Co, by 0.09 Å", "adatom's_Bader_charge_e": -0.14, "adatom's_Hirshfeld_moment_muB_along_the_top_layer's": 2.06, "change_in_the_work_function_eV": -0.34, "atoms_around_the_adatom_A": "Ru 0.00 0.00 0.00; Co 0.00 1.58 -1.76; Co -1.37 -0.79 -1.76; Co 1.37 -0.79 -1.76; Co 2.57 1.49 -1.76; Co -2.57 1.49 -1.76; Co 0.00 -2.97 -1.76; Co 0.00 0.00 -3.70"}, "saddle of the hop": {"energy_over_the_lowest_site_eV": 0.12, "place": "0.2 Å from a bridge", "nearest_neighbours_A": "2 Co at 2.32, 1 Co at 2.57", "height_over_the_clean_slab's_outermost_atom_A": 1.78, "most_displaced_atom_of_the_slab": "Co, by 0.15 Å", "adatom's_Bader_charge_e": -0.16, "adatom's_Hirshfeld_moment_muB_along_the_top_layer's": 2.07, "change_in_the_work_function_eV": -0.35, "adatom's_rough_share_of_the_motion_along_the_path": 0.86, "atoms_around_the_adatom_A": "Ru 0.00 0.00 0.00; Co 0.51 -1.37 -1.80; Co -0.93 1.13 -1.80; Co 1.69 0.97 -1.67; Co -2.08 -1.20 -1.70; Co 0.45 3.26 -1.77; Co 3.05 -1.24 -1.77; Co -0.84 -0.49 -3.70; Co -0.85 -3.49 -1.78; Co -3.45 1.01 -1.78; Co 1.75 -0.48 -3.71; Co 0.46 1.76 -3.71"}, "other site 1": {"energy_over_the_lowest_site_eV": 0.089, "place": "an fcc hollow (above no atom of the second layer)", "nearest_neighbours_A": "3 Co at 2.38", "height_over_the_clean_slab's_outermost_atom_A": 1.83, "most_displaced_atom_of_the_slab": "Co, by 0.07 Å", "adatom's_Bader_charge_e": -0.14, "adatom's_Hirshfeld_moment_muB_along_the_top_layer's": 2.13, "change_in_the_work_function_eV": -0.37, "atoms_around_the_adatom_A": "Ru 0.00 0.00 0.00; Co 1.34 0.78 -1.80; Co 0.00 -1.55 -1.80; Co -1.35 0.78 -1.80; Co 2.58 -1.49 -1.80; Co 0.00 2.98 -1.80; Co -2.58 -1.49 -1.80; Co 1.29 -0.75 -3.76; Co 0.00 1.50 -3.76; Co -1.30 -0.75 -3.76"}}, "clean_surface": {"work_function_eV": {"RPBE": 4.61, "r²SCAN+rVV10": 4.91}, "top_layer's_d_band_centre_from_the_Fermi_level_eV": {"RPBE": {"Co": -1.32}}, "largest_Hirshfeld_moment_of_an_atom_muB": {"RPBE": 1.84, "r²SCAN+rVV10": 1.9}}, "free_atom": {"moment_muB": {"RPBE": 4.0, "r²SCAN+rVV10": 4.0}}, "run_times": ["r²SCAN+rVV10 relaxation of a bulk metal in the DFT code (2 atoms): 14 s on 8 vCPUs (AMD EPYC).", "r²SCAN+rVV10 relaxation of a clean slab (64 atoms): 329 s on 16 vCPUs (AMD EPYC).", "RPBE relaxation of a bulk metal in the DFT code (2 atoms): 13 s on 8 vCPUs (AMD EPYC).", "RPBE relaxation of a clean slab, 2 runs (64 atoms): 28 to 183 s each on 16 vCPUs (AMD EPYC).", "search for sites and paths on the learned potential PET-OMat-S v1.0.0 (65 atoms): 139 s on 8 vCPUs (Intel Xeon).", "RPBE single points that steer the search in the DFT code, 2 runs (65 atoms): 105 to 135 s each on 16 vCPUs (AMD EPYC, Intel Xeon).", "search for sites and paths on the learned potential PET-OMat-S v1.0.0, corrected to the DFT points so far, 3 runs (65 atoms): 96 to 163 s each on 8 vCPUs (AMD EPYC, Intel Xeon).", "RPBE points that settle a minimum, and its search for lower states, in the DFT code, 2 runs (65 atoms): 162 to 164 s each on 16 vCPUs (AMD EPYC).", "RPBE points that settle a saddle, and its search for lower states, in the DFT code (65 atoms): 696 s on 16 vCPUs (Intel Xeon).", "RPBE single point of a clean slab, with the search for lower states, in the DFT code (64 atoms): 162 s on 16 vCPUs (AMD EPYC).", "RPBE states of a free atom in the DFT code (1 atoms): 16 s on 8 vCPUs (AMD EPYC).", "RPBE single points for the adatom's vibrations in the DFT code, 2 runs (65 atoms): 189 to 192 s each on 16 vCPUs (AMD EPYC).", "r²SCAN+rVV10 single point of a clean slab, with the search for lower states, in the DFT code (64 atoms): 277 s on 16 vCPUs (AMD EPYC).", "r²SCAN+rVV10 states of a free atom in the DFT code (1 atoms): 43 s on 8 vCPUs (AMD EPYC).", "r²SCAN+rVV10 points that settle a minimum, and its search for lower states, in the DFT code, 2 runs (65 atoms): 299 to 357 s each on 16 vCPUs (AMD EPYC).", "r²SCAN+rVV10 points that settle a saddle, and its search for lower states, in the DFT code (65 atoms): 891 s on 16 vCPUs (Intel Xeon)."]}